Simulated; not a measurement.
{"formula": "Ce4TiO4S4", "space_group": "C2/m", "property": "Bader charges", "method": {"name": "r²SCAN, with Bader's analysis of the density", "program": "our DFT code", "known_error": "In our tests on over 100 crystals, our DFT code's and VASP's mean charges of an element differed by 0.01 e in the median, and by about 0.3 e at most, in perchlorates, where our DFT code's match a calculation with all the electrons."}, "notes": ["Sites are numbered by element in the order of the structure's list, and are given only where an element's atoms differ by 0.05 e or more.", "A Bader charge is not an oxidation state: in a salt it's usually smaller, and in an alloy it also counts how the atoms share the space.", "Our own script averages the atoms' charges, and gives any maximum of the density on a bond between two like atoms of a non-metal or metalloid to those atoms.", "Electrons between the atoms, as in an electride, count as an atom's unless the density has a maximum there.", "The remaining notes are on the crystal's structure and ground state.", "r²SCAN leaves the 4f electron of trivalent Ce at the Fermi level, which can make an insulator a metal. A partly filled 4f shell has several states in r²SCAN, and a calculation can end in one that is up to 0.1 eV per atom above the lowest.", "r²SCAN can give a metal moments that are too large, or that the real one lacks, and can choose the wrong order."], "caution": "The crystal's structure or ground state is in some doubt; see the notes after the results.", "structure": {"cell": {"a": 15.924, "b": 3.79, "c": 9.757, "beta": 119.08}, "sites": [["Ce", "4i", 0.2244, 0, 0.3161], ["Ce", "4i", 0.4821, 0, 0.6736], ["Ti", "2a", 0, 0, 0], ["O", "4i", 0.0462, 0, 0.2209], ["O", "4i", 0.3181, 0, 0.5911], ["S", "4i", 0.1165, 0, 0.6248], ["S", "4i", 0.3846, 0, 0.9721]], "relaxed_in": "r²SCAN", "starting_structure": "a calculated one, made by putting other elements into a structure from the Materials Project or the Crystallography Open Database and relaxing it with the learned potential PET-OMat"}, "values": {"mean_charges_e": {"Ce": 2.07, "Ti": 1.95, "O": -1.29, "S": -1.26}, "charges_of_unlike_sites_e": {"Ce1": 2.1, "Ce2": 2.04, "S1": -1.31, "S2": -1.22}, "mean_basin_volumes_Å3": {"Ce": 18.4, "Ti": 8.8, "O": 12.0, "S": 31.2}}, "ground_state": {"method": "r²SCAN", "program": "our DFT code", "energy_above_hull_meV_per_atom": 32, "magnetic_order": "antiferromagnetic", "kind_of_order_is_decided_in_this_method": false}, "notes_on_the_results": {"notes": ["The remaining notes are on the crystal's structure and ground state.", "The magnetic order is undecided, since the lowest states are too close to rank with confidence.", "In its magnetic order, a distortion shifts atoms by up to 0.02 Å, which is averaged out in the structure that is given.", "The ground state's Fermi level lies about 0.2 eV below a gap of about 0.3 eV, with 2 holes between them for every 26 atoms."]}, "run_times": {"this_property": ["Our DFT code, r²SCAN single point with Bader charges (26 atoms, 200 k-points, spin-polarised): 6.2 min on 16 vCPUs (Intel Xeon)."]}}